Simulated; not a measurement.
{"formula": "Cr3N2", "space_group": "C2/m", "property": "a calculation that gave no result", "of": {"calculation": "small strains"}, "method": {"name": "small strains, for the crystal as relaxed in r²SCAN", "program": "The DFT code for the ground state"}, "notes": ["The remaining notes are on the crystal's structure and ground state.", "r²SCAN can give a metal moments that are too large, or that the real one lacks, and can choose the wrong order.", "r²SCAN puts the magnetic metals Cr, Fe and Co too low in energy beside many of their compounds, so this crystal's energy above the hull may be too high."], "structure": {"cell": {"a": 13.647, "b": 2.843, "c": 7.723, "beta": 104.27}, "sites": [["Cr", "2a", 0, 0, 0], ["Cr", "4i", 0.0444, 0, 0.6663], ["Cr", "4i", 0.3046, 0, 0.3922], ["Cr", "4i", 0.3295, 0, 0.065], ["Cr", "4i", 0.367, 0, 0.7256], ["N", "4i", 0.1104, 0, 0.4662], ["N", "4i", 0.1991, 0, 0.1481], ["N", "4i", 0.4793, 0, 0.1705]], "relaxed_in": "r²SCAN", "starting_structure": "a calculated one from the Alexandria database"}, "ground_state": {"method": "r²SCAN", "program": "dft", "energy_above_hull_meV_per_atom": 265, "magnetic_order": "antiferromagnetic"}, "notes_on_the_results": {"notes": ["A strained cell's calculation didn't finish.", "The remaining notes are on the crystal's structure and ground state.", "Another structure of this formula, one from the Materials Project in space group I4/mmm, lies 182 meV per atom below the crystal."]}, "run_times": {"this_calculation": ["r²SCAN relaxation in a fixed cell for the elastic constants (30 atoms, 16×16×16 k-mesh, spin-polarised, 7 steps): 5.9 min on 16 vCPUs (AMD EPYC).", "r²SCAN relaxation in a fixed cell for the elastic constants, out of memory (30 atoms, 16×16×16 k-mesh, spin-polarised): 97 s on 16 vCPUs (AMD EPYC).", "Together these used 2.0 vCPU-hours."]}}